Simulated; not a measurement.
{"formula": "BaSrPdO3", "space_group": "C2/m", "property": "Seebeck coefficient against doping and temperature", "of": {"carriers": "electrons"}, "method": {"name": "Boltzmann equation at a constant relaxation time, on r²SCAN's bands with spin–orbit coupling", "program": "The DFT code and BoltzTraP2 26.3.1", "known_error": "In our tests on 18 doped crystals with gaps under 1 eV in r²SCAN, it missed 76 measured coefficients by 24 μV/K in the median, and nine in ten by under 100."}, "notes": ["BoltzTraP2 interpolated the bands from 459 k-points that symmetry leaves distinct, and misses further points near the edges by about 1 meV.", "The undoped values hang on the gap, and the coefficient above all on the assumption that electrons and holes have the same relaxation time. At 300 K they hold only for a perfect crystal, since a real one's defects can outnumber so few carriers. At 300 K the coefficient can be tens of μV/K off, since the sums count no state over 18 kT from the Fermi level.", "Each mass is that of one parabolic band with as many electrons and the same conductivity or Seebeck coefficient. Those are of the electrons alone, and count the undoped crystal's own among them.", "While one sign of carrier conducts, the coefficient depends on how the relaxation time changes with energy, and not on its length. The second set of values has scattering in proportion to the density of states, which in doped crystals missed measurements by more, nearly always falling short, and sometimes had the wrong sign.", "The highest power factor is sought among the dopings of 10¹⁷ to 10²¹ per cm³ that give the coefficient the carriers' own sign, and leave the Fermi level within 0.5 eV of the gap.", "Doping only moves the Fermi level in the static crystal's bands, which is crude at 10²¹ per cm³. Phonon drag and polarons are left out, and whether the crystal can be so doped or so heated isn't calculated."], "caution": "Some of these results are doubtful; see the notes after them.", "values": {"net_doping_per_cm3": [1e+18, 1e+19, 1e+20, 1e+21], "seebeck_coefficient_microvolt_per_K": {"300 K": [-595, -398, -209, -43], "600 K": [-446, -459, -272, -86], "900 K": [-275, -314, -299, -116]}, "seebeck_coefficient_with_scattering_by_density_of_states_microvolt_per_K": {"300 K": [-526, -332, -167, -31], "600 K": [-516, -438, -252, -71], "900 K": [-374, -375, -289, -108]}, "seebeck_coefficient_by_axis_microvolt_per_K": {"best conducting": {"300 K": [-597, -400, -211, -43], "600 K": [-463, -461, -274, -87], "900 K": [-288, -323, -300, -117]}, "second": {"300 K": [-561, -364, -174, -64], "600 K": [74, -376, -242, -81], "900 K": [126, 37, -236, -88]}, "third": {"300 K": [-509, -310, -115, -25], "600 K": [-470, -371, -182, -26], "900 K": [-276, -283, -214, -39]}}, "conductivity_over_relaxation_time_1e18_per_ohm_m_s": {"300 K": [0.056, 0.56, 5.5, 49], "600 K": [0.14, 0.54, 5.2, 48], "900 K": [1.1, 1.4, 5.2, 46]}, "conductivity_over_relaxation_time_by_axis_1e18_per_ohm_m_s": {"best conducting": {"300 K": [0.16, 1.6, 16, 150], "600 K": [0.39, 1.6, 15, 140], "900 K": [3.3, 4.0, 15, 140]}, "second": {"300 K": [0.0038, 0.038, 0.34, 1.8], "600 K": [0.013, 0.029, 0.26, 1.9], "900 K": [0.11, 0.1, 0.23, 1.7]}, "third": {"300 K": [0.0027, 0.026, 0.19, 0.37], "600 K": [0.0029, 0.012, 0.1, 0.36], "900 K": [0.016, 0.019, 0.071, 0.32]}}, "undoped_seebeck_coefficient_microvolt_per_K": {"300 K": -682, "600 K": -378, "900 K": -269}, "undoped_seebeck_coefficient_with_scattering_by_density_of_states_microvolt_per_K": {"300 K": -879, "600 K": -504, "900 K": -373}, "undoped_seebeck_coefficient_by_axis_microvolt_per_K": {"best conducting": {"300 K": -748, "600 K": -402, "900 K": -282}, "second": {"300 K": 446, "600 K": 219, "900 K": 135}, "third": {"300 K": -939, "600 K": -479, "900 K": -274}}, "undoped_conductivity_over_relaxation_time_1e18_per_ohm_m_s": {"300 K": 0.00019, "600 K": 0.11, "900 K": 1.1}, "undoped_conductivity_over_relaxation_time_by_axis_1e18_per_ohm_m_s": {"best conducting": {"300 K": 0.00053, "600 K": 0.32, "900 K": 3.3}, "second": {"300 K": 3.3e-05, "600 K": 0.013, "900 K": 0.11}, "third": {"300 K": 8.1e-06, "600 K": 0.0023, "900 K": 0.015}}, "undoped_carriers_of_each_sign_per_cm3": {"300 K": 2800000000000000.0, "600 K": 1.7e+18, "900 K": 1.8e+19}, "fermi_level_above_the_conduction_band_bottom_eV": {"300 K": [-0.11, -0.05, 0.02, 0.18], "600 K": [-0.23, -0.15, -0.03, 0.17], "900 K": [-0.23, -0.21, -0.09, 0.16]}, "conductivity_mass_in_electron_masses": {"300 K": [0.51, 0.51, 0.51, 0.57], "600 K": [0.54, 0.54, 0.54, 0.59], "900 K": [0.56, 0.56, 0.57, 0.61]}, "seebeck_mass_in_electron_masses": {"300 K": [2.2, 2.2, 2.2, 1.5], "600 K": [1.9, 1.9, 1.9, 1.5], "900 K": [1.7, 1.7, 1.7, 1.4]}, "highest_power_factor_over_relaxation_time_1e10_W_per_m_K2_s": {"300 K": 26, "600 K": 50, "900 K": 71}, "doping_at_that_power_factor_per_cm3": {"300 K": 2e+20, "600 K": 3e+20, "900 K": 5e+20}, "seebeck_coefficient_at_that_power_factor_microvolt_per_K": {"300 K": -156, "600 K": -169, "900 K": -171}, "gap_of_these_bands_eV": 0.56}, "structure": {"cell": {"a": 13.551, "b": 4.036, "c": 7.42, "beta": 105.82}, "sites": [["Ba", "4i", 0.1448, 0, 0.0749], ["Sr", "4i", 0.1473, 0, 0.5712], ["Pd", "4i", 0.4994, 0, 0.7402], ["O", "4i", 0.0005, 0, 0.7221], ["O", "4i", 0.3412, 0, 0.6598], ["O", "4i", 0.3433, 0, 0.1838]], "relaxed_in": "r²SCAN", "starting_structure": "a calculated one from the Alexandria database"}, "ground_state": {"method": "r²SCAN", "program": "dft", "energy_above_hull_meV_per_atom": 3, "magnetic_order": "none"}, "notes_on_the_results": {"notes": ["The undoped crystal's own electrons and holes change the coefficient by 10 μV/K or more up to 10¹⁹ per cm³ at 600 K and up to 10¹⁹ at 900 K, and the second set's often at heavier doping and lower temperature too. Those values hang on the gap, and on giving electrons and holes the same relaxation time. r²SCAN usually makes a gap too narrow. HSE06 gives these bands a gap of 2.01 eV.", "The bands have a gap of 0.56 eV, against a gap of 0.55 eV without spin–orbit coupling.", "Within 0.3 eV of their bottom, the conduction bands have minima at the zone-boundary point k = (1, 0, 0) (one valley). Here k is in the reciprocal axes of the conventional cell. Valleys with a barrier of under 15 meV between them count as one.", "The values without an axis are for grains of all orientations side by side. In so low a symmetry the axes are the conductivity's principal ones, which are found anew at each doping and temperature. It can conduct under 5% as well along the second and along the third as it does at best, so the coefficient there is of little use, and a few carriers of the other sign can set it.", "The remaining notes are on the crystal's structure and ground state.", "In our tests on compounds of Rh, Ir, Pd, Pt or Au with oxygen or a halogen, so narrow a gap in r²SCAN was typically 45 to 65% narrower than HSE06's, which may itself be too wide."]}, "run_times": {"this_property": ["r²SCAN+SOC single point with band energies, 3 runs (12 atoms, 108 k-points): from 21 s (bands at 58 k-points) to 56 s (bands at 255 k-points) on 16 vCPUs (AMD EPYC), summing to 1.9 min.", "BoltzTraP2, band interpolation and Boltzmann transport (12 atoms, 9 bands, 459 irreducible k-points): 6 s on 4 vCPUs (AMD EPYC).", "BoltzTraP2, band interpolation and search for valleys (12 atoms, 9 bands, 459 irreducible k-points): 4 s on 4 vCPUs (AMD EPYC).", "Together these used 31 vCPU-minutes."]}}